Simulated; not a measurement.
{"formula": "UAsP", "space_group": "P4/nmm", "property": "surface energy and work function", "of": {"face": "(0 0 1)", "termination": "P, with U at 0.56 Å beneath it as cut"}, "method": {"name": "r²SCAN on a slab", "program": "dft", "known_error": "In our r²SCAN tests on four faces of Fe and Ni, work functions were 0.25 to 1.0 eV too low, and Fe's mean surface energy matched measurement; other magnets' are untested."}, "notes": ["The slab was started in the crystal's magnetic order, and no other was tried at the face.", "Its f electrons can settle in other orbitals than the crystal's, which isn't checked directly. In our tests that moved a metal's surface energy by about 0.1 J/m², and made an oxide's far too high.", "The surface stress is rough: in our test on one face of a metal, it went from 0.8 to 1.9 N/m with the mesh and the thickness.", "The moments are sizes, for each element's outermost atoms, however deep those lie. Each is within a sphere whose radius is about 0.4 of its atom's shortest bond, so a change in that bond at the face changes the value by that alone.", "The cut breaks 13.2 U–P (2.81 Å) bonds per nm², for the two new faces together.", "The slab is bare and stoichiometric. A learned potential (PET-OMat) chose its cut and starting positions, from which r²SCAN relaxed it. A reconstruction may have been missed, and no other thickness was tried.", "The values leave out spin–orbit coupling.", "The remaining notes are on the crystal's structure and ground state.", "A partly filled 5f shell has several states in r²SCAN, and a calculation can end in one that is up to 0.1 eV per atom above the lowest, with another gap and another ranking of the magnetic orders. In our tests, r²SCAN's volumes for metals with moments on uranium ran from 4% too small to 7% too large.", "DFT can miss strong correlation in the 5f bands of uranium, so the real states at the Fermi level may be quite different.", "r²SCAN can give a metal moments that are too large, or that the real one lacks, and can choose the wrong order."], "caution": "Some of these results are doubtful; see the notes after them.", "structure": {"origin_choice": 2, "cell": {"a": 3.899, "c": 8.147}, "sites": [["U", "2c", 0.25, 0.25, 0.293], ["As", "2a", 0.75, 0.25, 0], ["P", "2c", 0.25, 0.25, 0.6381]], "relaxed_in": "r²SCAN", "starting_structure": "a calculated one from the Materials Project", "slab": {"atoms": 24, "thickness_A": 16.3, "surface_cell": {"a": 3.85, "b": 7.89, "gamma": 90.0}}}, "values": {"surface_energy_J_per_m2": 0.85, "work_function_eV": 4.88, "tensile_surface_stress_averaged_over_directions_N_per_m": 2.5, "outer_atoms_move_out_from_slab_middle_A": {"P": 0.07}, "moment_within_spheres_of_topmost_atoms_μB": {"U": 1.94}, "their_moment_within_spheres_in_the_crystal_μB": {"U": 1.8}}, "ground_state": {"method": "r²SCAN", "program": "dft", "energy_above_hull_meV_per_atom": 0, "magnetic_order": "antiferromagnetic"}, "notes_on_the_results": {"notes": ["Those differ slightly, which adds to the error of any difference between the runs, and can by itself fail a check.", "Another cut of this face gives 0.66 J/m².", "The remaining notes are on the crystal's structure and ground state.", "The ground state's moments on uranium are the spins alone, without the orbital moments that spin–orbit coupling brings. The real moments on uranium, and their order, may be quite different, and in many such metals they vanish.", "In its magnetic order, a distortion strains the crystal by up to 1.2% and shifts atoms by up to 0.06 Å, which is averaged out in the structure that is given.", "Spin–orbit coupling takes the ground state's density of states at the Fermi level from 0.38 to 0.47 per eV per atom."]}, "run_times": {"this_property": ["The learned potential PET-OMat, first guess at the structure, which DFT may not use (12 atoms): 10 s on 4 vCPUs (Intel Xeon).", "The learned potential PET-OMat, screening and relaxations of candidate slabs, 3 runs (at most 96 atoms): from 31 s (1 face) to 2.8 min (13 faces) on 16 vCPUs, summing to 4.4 min.", "r²SCAN relaxation in a fixed cell, 4 runs (spin-polarised, cell with vacuum): from 99 s (24 atoms, 50 k-points, 5 steps) to 6.3 min (36 atoms, 20 k-points, 9 steps) on 16 vCPUs (Intel Xeon), summing to 12 min.", "r²SCAN single point, 7 runs (spin-polarised): from 60 s (12 atoms, 840 k-points) to 7.8 min (36 atoms, 42 k-points, cell with vacuum) on 16 vCPUs (Intel Xeon), summing to 20 min.", "r²SCAN relaxation in a fixed cell (24 atoms, 50 k-points, spin-polarised, cell with vacuum, 7 steps): 39 min on 16 vCPUs (Intel Xeon).", "r²SCAN single point (24 atoms, 105 k-points, spin-polarised, cell with vacuum): 7.0 min on 32 vCPUs (AMD EPYC).", "Together these used 24 vCPU-hours.", "These runs were for 5 cuts of its faces together."]}}